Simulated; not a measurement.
{"property": "energy of a planar fault", "host": "ZnSe", "host_structure": "zinc-blende", "fault": "intrinsic stacking fault on (1 1 1)", "condition": "10×10²⁰ free holes per cm³", "series": ["The intrinsic stacking fault on (1 1 1) in zinc-blende ZnSe, by free carriers"], "definition": "The energy is the excess over the perfect crystal, for each unit of the fault's area. The carriers have a uniform background of opposite charge in place of dopants, in the neutral crystal's lattice. The smearing weakens their binding, and a deep level can draw only on the carriers of this short cell.", "method": "r²SCAN, with plane waves and PAW, in a periodic cell of 28 atoms with no vacuum, and one fault in its 46 Å. The stacking defines the structure, so none was searched for. The atoms and the cell relaxed along the normal, keeping the threefold symmetry. The plane waves faded out smoothly about a cutoff of 450 eV, with Gaussian smearing of 0.1 eV, and energies are taken to zero width. It was relaxed on 13×13×1 k-points, and its energy is on 25×25×2. The DFT code's search for lower electronic states ran on each final structure, and included magnetic ones. HSE06, PBEsol and LDA repeated it as single points on r²SCAN's structures, at 300, 300 and 300 eV. The structures were scaled by 0.994 for PBEsol and 0.983 for LDA, which brings the pure host to that functional's own volume. HSE06 took the coarser mesh, and its energies add r²SCAN's change from that to the finer one. There is no spin–orbit coupling, and no vibration or temperature. Neighbours are listed out to 2.99 Å, or to 1.22 times the nearest one's distance if that is more.", "known_errors": "Against measured intrinsic, I2 and single Shockley faults in 20 semiconductors, the median error was 10% (6 mJ/m²) in r²SCAN, 11% in HSE06, 18% in PBEsol and 29% in LDA. r²SCAN missed by a factor of 1.7 to 4.6 in ZnO, where it was low, and in GaN, InN, BeO, ZnS and ZnSe, where it was high. Other stackings' energies weren't checked. Cells half as long again moved 14 faults' energies by 1.2 mJ/m² (0.5%) on average, and at most by 9 (2.5%). The effect of strain or of carriers hasn't been checked against measurements.", "fault_energy_mJ_per_m2": {"r2SCAN": 19.6, "HSE06": 12.8, "PBEsol": 20.3, "LDA": 23.8}, "agreement": "The methods agree on the sign. They span 11, or 58% of their mean size.", "at_the_fault_r2SCAN": {"energy_for_each_cell_of_the_plane_meV": 17.0, "area_of_that_cell_ang2": 13.9, "on_the_coarser_mesh_mJ_per_m2": 20.2, "expansion_along_the_normal_ang": 0.026, "layers_by_cubic_or_hexagonal_stacking": "cccccchhcccccc", "nearest_inequivalent_atoms": [{"element": "Se", "height_ang": -3.7, "stacking": "cubic", "neighbours_ang": "4 Zn at 2.455", "bader_charge_e": -0.8}, {"element": "Zn", "height_ang": -2.87, "stacking": "hexagonal", "neighbours_ang": "4 Se at 2.457", "bader_charge_e": 0.85}, {"element": "Se", "height_ang": -0.41, "stacking": "hexagonal", "neighbours_ang": "4 Zn at 2.458", "bader_charge_e": -0.81}, {"element": "Zn", "height_ang": 0.41, "stacking": "hexagonal", "neighbours_ang": "4 Se at 2.457", "bader_charge_e": 0.85}, {"element": "Se", "height_ang": 2.87, "stacking": "hexagonal", "neighbours_ang": "4 Zn at 2.456", "bader_charge_e": -0.8}, {"element": "Zn", "height_ang": 3.69, "stacking": "cubic", "neighbours_ang": "4 Se at 2.454", "bader_charge_e": 0.85}]}, "perfect_crystal_r2SCAN": {"space_group": "F-43m (216)", "unstrained_cell_to_which_the_indices_refer": {"a_ang": 5.667, "b_ang": 5.667, "c_ang": 5.667, "alpha": 90.0, "beta": 90.0, "gamma": 90.0}, "bulk_modulus_at_fixed_shape_and_sites_GPa": 65, "unstrained_gap_eV": 1.88, "atoms": [{"element": "Se", "neighbours_ang": "4 Zn at 2.454", "bader_charge_e": -0.8}, {"element": "Zn", "neighbours_ang": "4 Se at 2.454", "bader_charge_e": 0.85}]}, "structure_r2SCAN": {"space_group": "P3m1 (156)", "cell_ang": [[4.007, 0.0, 0.0], [2.003, 3.47, 0.0], [0.0, 0.0, 45.829]], "atoms_ang": ["Zn 0.000 0.000 -0.014", "Se 0.000 0.000 2.440", "Zn 4.007 2.313 3.258", "Se 4.007 2.313 5.711", "Zn 2.003 1.157 6.529", "Se 2.003 1.157 8.982", "Zn 0.000 0.000 9.800", "Se 0.000 0.000 12.254", "Zn 4.007 2.313 13.072", "Se 4.007 2.313 15.526", "Zn 2.003 1.157 16.344", "Se 2.003 1.157 18.797", "Zn 0.000 0.000 19.621", "Se 0.000 0.000 22.081", "Zn 2.003 1.157 22.908", "Se 2.003 1.157 25.366", "Zn 0.000 0.000 26.187", "Se 0.000 0.000 28.640", "Zn 4.007 2.313 29.459", "Se 4.007 2.313 31.913", "Zn 2.003 1.157 32.730", "Se 2.003 1.157 35.184", "Zn 0.000 0.000 36.002", "Se 0.000 0.000 38.456", "Zn 4.007 2.313 39.273", "Se 4.007 2.313 41.727", "Zn 2.003 1.157 42.544", "Se 2.003 1.157 44.998"]}, "notes_on_the_results": {"doubts": ["In HSE06 the DFT code warned of excitonic_instability. That is a numerical caution on a cell with little or no gap, and not a finding."]}, "run_times": ["r²SCAN relaxation of the perfect crystal, in the DFT code (2 atoms): 9 s on 8 vCPUs (AMD EPYC).", "r²SCAN relaxation of a fault, with single points of it and of the perfect crystal, in the DFT code (28 atoms): 412 s on 16 vCPUs (AMD EPYC).", "HSE06 single points on r²SCAN's structures, in the DFT code (28 atoms): 1,601 s on 16 vCPUs (Intel Xeon).", "PBEsol search for the perfect crystal's volume, in the DFT code (2 atoms): 4 s on 8 vCPUs (AMD EPYC).", "PBEsol single points on r²SCAN's structures, in the DFT code (28 atoms): 159 s on 16 vCPUs (AMD EPYC).", "LDA search for the perfect crystal's volume, in the DFT code (2 atoms): 4 s on 8 vCPUs (AMD EPYC).", "LDA single points on r²SCAN's structures, in the DFT code (28 atoms): 555 s on 16 vCPUs (Intel Xeon)."]}